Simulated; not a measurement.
{"property": "capture of carriers at a defect's level", "host": "monoclinic HfO₂", "formula": "HfO2", "space_group": "P2_1/c", "defect": "Si on a site of Hf next to W on a site of Hf", "symbol": "Si_Hf–W_Hf", "level": "(+2/+1)", "series": ["Capture at the levels of Si_Hf–W_Hf in monoclinic HfO₂", "Capture at the (+2/+1) level of Si_Hf in monoclinic HfO₂, alone and with a neighbouring defect", "Capture at the (+2/+1) level of W_Hf in monoclinic HfO₂, alone and with a neighbouring defect"], "method": "Every value is calculated by DFT, and not measured, in our plane-wave PAW DFT code. Each is under its method's name: the screened hybrid HSE06; DD-r²SCAN, which is r²SCAN with a share of 1/ε∞ = 0.22 of unscreened exact exchange; the middle-range hybrid HISS; or plain r²SCAN, whose gap is too narrow. The cell has 144 sites, on r²SCAN's lattice, with one mean-value k-point and smooth cutoffs centred on 510 eV (HSE06 and HISS) and 540 eV (DD-r²SCAN and r²SCAN). Each charge's start came from a search of many sites, shapes and spins in r²SCAN and HSE06, on an earlier build. HSE06 relaxed those starts. To find two states that a downhill path joins, one charge's structure is then given the other charge and relaxed. Each method relaxed both states at those spins, and followed each along the line through the minima, with closed shells kept unpolarised. Lower electronic states were searched for at both minima's structures, and not at the other points. The points take a looser SCF tolerance than the default, which moved a test's energy by under 0.2 meV. Where the carrier leaves its orbital on the defect, the difference of the two curves is extended as a straight line. Levels have Kumagai and Oba's correction (Phys. Rev. B 89, 195205), and count from that method's own band edges. The ions beyond the cell are added, as a second vibration that a point charge displaces, to the relaxation energies, Huang–Rhys factors, light, barriers and cross-sections. Cross-sections follow Alkauskas, Yan and Van de Walle (Phys. Rev. B 90, 075202), on each method's anharmonic curves. All take HSE06's electron–phonon coupling with the bands within 26 meV of the edge, uncorrected for the cell's charge, and a point charge's Sommerfeld factor at HSE06's harmonic mean mass. That analysis is by our own code. There is no spin–orbit coupling, dispersion term, vibrational entropy or narrowing of the gap by vibrations.", "lab_check": {"result": "This kind missed most of the marks that were set before it was compared with measurements. Only its levels passed. The figures are HSE06's, mostly for Si, Ge and GaN, and no gate oxide or silicon nitride was checked.", "levels": "Passed in HSE06 and DD-r²SCAN, and missed in the other two. 55 of 57 were found, and missed by 0.13 eV on average (10% of the gap), and by up to 0.67. DD-r²SCAN's missed by 0.13, HISS's by 0.18 and r²SCAN's by 0.28. Differences within a host missed by 0.14 eV, which is 90% of their mean size, though those over 0.2 eV had the right sign in 93% of pairs. The only three in oxides (Ga₂O₃ and ZnO) were all about 0.4 eV too shallow (34 to 71% of their depth). HSE06's gaps of GaN and AlN are 8% too narrow, and the other hybrids' 5 to 16% too wide. Oxides' gaps may be further off.", "relaxation_energies": "Missed. 20 were too large by 0.17 eV on average (53% of the measured mean), as an offset and not a factor, and the other hybrids' were larger still. In GaN about 0.07 eV of that comes from how the measured ones are defined. Changes within a host were good to 28%, and those over 0.1 eV had the right sign in 96% of pairs. Ten phonon energies were 37% too low, largely as they leave out the ions beyond the cell.", "light": "Missed. All 16 energies were too low, by 0.45 eV on average (17%; DD-r²SCAN's missed by 12% and HISS's by 11%) and by up to 1.3 in ZnO, though changes over 0.2 eV within a host all had the right sign. Ten widths in GaN were within 11% on average, but their order was unreliable.", "cross_sections": "Missed badly. 30 of 44 got a value. The 16 that release under three times their relaxation energy were off by a median factor of 10, and by up to 10⁵. The other 14 were off by a median factor of about 6,000, and by up to 10¹⁰ or more, nearly all too low, as were all 7 at attractive centres.", "barriers": "Missed. The cross-sections' own had a value for only 11, which missed by 0.02 eV on average, or as much as their size. Of the 16 classical barriers on the curves, 8 were under 0.1 eV, and the rest were 0.12 to 2.3 eV. So a high barrier or a small cross-section here doesn't show that the real capture is slow."}, "known_error": "A random sample, of 69 levels of 25 defects, was repeated in HSE06 in a cell about twice as large, at one k-point. In gaps over 2 eV the levels moved by 0.3% of the gap on average, the relaxation energies by 1.5% of their mean and the barriers by 5% of theirs. In narrower gaps those were 1.3%, 7% and 27%, the last mostly in a few cases. Cross-sections typically moved under twofold, but at worst by over 10⁵ (in Ge). By the later, fuller set of those repeats, about one in nine distances between the minima, and one in seven Huang–Rhys factors, moved by 10% or more. Searching 26 crossings in all coordinates changed their barriers by about 20% of their mean, and lowered 5 by over 0.1 eV. In a small cell, VASP's HSE06 repeated 172 sums of the two relaxation energies to 0.3% of their mean in the wider gaps, and to 0.5% in the narrower. In one more it ended in another electronic state, and was 55% higher. A barrier that rests on an extended curve is rough. Searching 61 defects again, with three times the random moves, found a lower state at 7 of their 183 stable charges (4%).", "definitions": "Q is the mass-weighted distance along the straight line from the higher charge's minimum (x = 0) to the lower's (x = 1). A charge's relaxation energy is its energy at the other's structure above its own minimum. Its phonon energy is from the cell's curvature along Q about that minimum, and its Huang–Rhys factor counts the phonons in its relaxation. A barrier on the curves is the least classical energy at which the two states meet, with the carrier at its band's edge. Tunnelling or a crossing off the line can make a real activation energy far lower, and a repulsive centre's field adds to it. Marcus's is (released − λ)²/4λ, for the mean relaxation energy λ, where the two are within twofold. A capture is inverted if it releases more than the final charge's relaxation energy. Light's energies are vertical ones, between the level and that band's edge. They're given where they lie in the gap and both charges keep the carrier on the defect, and don't show that it glows. A width is at half height, for a Gaussian. It takes one vibration along the line for all those in the cell, and so is narrower than they would give wherever soft and stiff ones both take part. A cross-section is for direct capture by many phonons alone, into one final structure, and is the coefficient over √(3kT/m), with the density-of-states mass. It leaves out capture through excited or hydrogen-like states, other vibrations, Auger capture and light, so a real one can be far larger. The carrier is taken to be in its band, though many oxides trap holes by themselves. A host's atom between the sites, with an empty site beside it, has sometimes just swung aside by about 1 Å, with its bonds whole. A small v is a vacancy.", "notes_with_values_in_HSE06_unless_they_name_another_method": ["In this host HSE06 traps a hole with no defect, about 0.11 eV from its band's edge. So a defect binds one only by as much as its level is deeper than that."], "band_gap_eV": {"HSE06": 5.72, "DD-r²SCAN": 6.58, "HISS": 6.58, "r²SCAN": 4.59}, "level_above_valence_band_eV": {"HSE06": 3.17, "DD-r²SCAN": 3.5, "HISS": 3.52, "r²SCAN": 2.56}, "distance_between_the_minima_u½Å": {"HSE06": 1.56, "DD-r²SCAN": 1.58, "HISS": 1.57, "r²SCAN": 1.5}, "longest_move_of_an_atom_Å": {"HSE06": 0.11, "DD-r²SCAN": 0.11, "HISS": 0.11, "r²SCAN": 0.1}, "part_of_each_relaxation_energy_from_ions_beyond_the_cell_eV": 0.28, "states": [{"charge": 2, "net_spin_μB": 0, "structure_in_HSE06": "One Si lies 0.52 Å from a 7-fold site of Hf, with 4 O at 1.63 to 1.71 Å. One W lies on a 7-fold site of Hf, with 7 O at 1.84 to 2.21 Å. Those two atoms are 3.84 Å apart.", "relaxation_energy_eV": {"HSE06": 0.91, "DD-r²SCAN": 0.95, "HISS": 0.99, "r²SCAN": 0.84}, "phonon_energy_meV": {"HSE06": 47, "DD-r²SCAN": 48, "HISS": 50, "r²SCAN": 46}, "Huang_Rhys_factor": {"HSE06": 17.0, "DD-r²SCAN": 17.0, "HISS": 18.0, "r²SCAN": 15.0}}, {"charge": 1, "net_spin_μB": 1, "structure_in_HSE06": "One Si lies 0.53 Å from a 7-fold site of Hf, with 4 O at 1.63 to 1.71 Å. One W lies on a 7-fold site of Hf, with 7 O at 1.91 to 2.22 Å. Those two atoms are 3.82 Å apart.", "relaxation_energy_eV": {"HSE06": 0.93, "DD-r²SCAN": 0.97, "HISS": 1.01, "r²SCAN": 0.84}, "phonon_energy_meV": {"HSE06": 47, "DD-r²SCAN": 47, "HISS": 49, "r²SCAN": 45}, "Huang_Rhys_factor": {"HSE06": 17.0, "DD-r²SCAN": 18.0, "HISS": 18.0, "r²SCAN": 16.0}}], "electron_capture": {"reaction": "Si_Hf–W_Hf(+2) + e⁻ → Si_Hf–W_Hf(+1)", "centre": "attractive", "energy_released_eV": {"HSE06": 2.55, "DD-r²SCAN": 3.08, "HISS": 3.05, "r²SCAN": 2.02}, "barrier_rests_on_an_extended_curve_in": "DD-r²SCAN and r²SCAN", "Marcus's_barrier_eV": {"HSE06": 0.72, "DD-r²SCAN": 1.18, "HISS": 1.06, "r²SCAN": 0.42}, "emitted_light_eV": {"HSE06": 1.62, "DD-r²SCAN": 2.11, "HISS": 2.04, "r²SCAN": 1.18}, "its_width_at_0_K_eV": {"HSE06": 0.55, "DD-r²SCAN": 0.56, "HISS": 0.58, "r²SCAN": 0.52}, "absorbed_light_that_frees_the_carrier_eV": {"HSE06": 3.45, "DD-r²SCAN": 4.02, "HISS": 4.04, "r²SCAN": 2.86}, "doubts_on_the_cross_section": "An attractive centre often captures much faster through its hydrogen-like states.", "direct_multiphonon_cross_section_at_300_K_cm²": {"HSE06": 2.9e-19, "DD-r²SCAN": 1.9e-22, "HISS": 1.6e-21, "r²SCAN": 5.2e-17}, "its_range_among_the_hybrids_in_decades": 3.2, "in_HSE06": {"coupling_eV_per_u½Å": 0.042, "coupling_taken_at": "Si_Hf–W_Hf(+1)", "Sommerfeld_factor_at_300_K": 21.0, "coefficient_at_300_K_cm³_per_s": 2.7e-12, "cross_section_cm²": {"150 K": 1.2e-19, "450 K": 1.3e-18}, "its_activation_energy_near_300_K_eV": 0.08}}, "hole_capture": {"reaction": "Si_Hf–W_Hf(+1) + h⁺ → Si_Hf–W_Hf(+2)", "centre": "repulsive", "energy_released_eV": {"HSE06": 3.17, "DD-r²SCAN": 3.5, "HISS": 3.52, "r²SCAN": 2.56}, "Marcus's_barrier_eV": {"HSE06": 1.39, "DD-r²SCAN": 1.69, "HISS": 1.59, "r²SCAN": 0.88}, "emitted_light_eV": {"HSE06": 2.27, "DD-r²SCAN": 2.56, "HISS": 2.53, "r²SCAN": 1.73}, "its_width_at_0_K_eV": {"HSE06": 0.53, "DD-r²SCAN": 0.54, "HISS": 0.56, "r²SCAN": 0.51}, "absorbed_light_that_frees_the_carrier_eV": {"HSE06": 4.1, "DD-r²SCAN": 4.47, "HISS": 4.53, "r²SCAN": 3.4}, "doubts_on_the_cross_section": "In HSE06 the capture releases over three times its relaxation energy, where one vibration gives far too little, and other routes usually take over.", "direct_multiphonon_cross_section_at_300_K_cm²": {"HSE06": "under 1e-24", "DD-r²SCAN": "under 1e-24", "HISS": "under 1e-24", "r²SCAN": "under 1e-24"}, "in_HSE06": {"coupling_eV_per_u½Å": 0.0047, "coupling_taken_at": "Si_Hf–W_Hf(+2)", "Sommerfeld_factor_at_300_K": 0.0014}}, "agreement_between_methods": {"the_level_lies": {"in the gap's upper half": "HSE06, DD-r²SCAN, HISS and r²SCAN"}, "the_lower_barrier_on_the_curves_is": {"the electron's": "HSE06, DD-r²SCAN, HISS and r²SCAN"}, "the_electron's_capture_is": {"inverted": "HSE06, DD-r²SCAN, HISS and r²SCAN"}, "the_hole's_capture_is": {"inverted": "HSE06, DD-r²SCAN, HISS and r²SCAN"}, "range_of_λ_among_the_hybrids_as_percent_of_its_mean": 9}, "atoms_in_HSE06": {"orbital_that_takes_the_carrier": "By Löwdin's projections at x = 0.5 and one k-point, which can make like atoms differ, it has 67% on W1 (mostly d) and 5% on O7 (mostly p), and 1% on the half of the atoms that is furthest from the defect.", "bonds_and_near_distances_that_change_most_Å_from_+2_to_+1": ["Hf4–O5 2.376 → 2.283", "Hf3–O7 2.162 → 2.071", "O9–W1 2.032 → 2.118", "O6–W1 1.906 → 1.989", "Hf1–O6 2.226 → 2.145", "Hf2–O5 2.310 → 2.230"], "columns": "atom | place at x = 0, in Å from the defect's middle | move to x = 1, in Å | moments at x = 0 and 1, in μB | Bader charges likewise", "nearest_atoms": ["Si1 | 1.37 -1.33 0.18 | 0.01 0.00 0.00 | 0.00 0.00 | 3.28 3.28", "W1 | -1.37 1.33 -0.18 | 0.02 -0.01 0.00 | 0.00 0.76 | 3.25 2.90", "O1 | 2.62 -2.33 0.49 | 0.01 0.00 0.00 | 0.00 0.00 | -1.53 -1.53", "O3 | 0.34 -2.20 -0.82 | 0.01 -0.02 0.01 | 0.00 0.00 | -1.56 -1.57", "O4 | 1.38 -0.73 1.78 | 0.01 0.00 0.00 | 0.00 0.00 | -1.52 -1.53", "O5 | -1.00 0.10 1.14 | -0.04 0.00 0.11 | 0.00 0.02 | -1.20 -1.26", "O6 | -2.47 2.73 0.49 | -0.03 0.04 0.06 | 0.00 0.04 | -1.25 -1.30", "O7 | -2.99 0.34 -0.45 | -0.04 -0.06 -0.01 | 0.00 0.03 | -1.25 -1.29", "O8 | -0.54 0.13 -1.50 | 0.04 -0.03 -0.02 | 0.00 0.02 | -1.28 -1.30", "O9 | 0.09 2.44 -1.06 | 0.07 0.03 -0.07 | 0.00 0.03 | -1.33 -1.35", "O10 | -2.17 2.08 -1.98 | 0.01 -0.01 0.02 | 0.00 0.01 | -1.31 -1.32", "O11 | -0.24 2.38 1.40 | 0.02 0.01 -0.01 | 0.00 0.01 | -1.35 -1.36", "O12 | -0.37 -2.90 1.57 | 0.00 0.00 0.01 | 0.00 0.00 | -1.36 -1.36", "Hf1 | -1.76 3.51 2.45 | -0.01 -0.01 -0.02 | 0.00 0.01 | 2.78 2.78", "Hf2 | 0.41 0.88 2.79 | -0.03 -0.01 -0.01 | 0.00 0.01 | 2.80 2.79", "Hf3 | -4.27 -1.25 0.28 | 0.01 0.02 -0.01 | 0.00 0.01 | 2.78 2.77", "Hf4 | -1.82 -1.71 2.44 | 0.01 0.02 -0.01 | 0.00 0.00 | 2.78 2.78"]}, "curves_in_HSE06": {"columns": "x | Q in u½Å | the cell's energy in eV above its own minimum, of Si_Hf–W_Hf(+2) | of Si_Hf–W_Hf(+1). Brackets mark a point that the curve leaves out, as one charge's electrons are changing their state there or before it, and a dash one that wasn't obtained.", "points": ["-1.92 | -3.00 | 2.614 | –", "-1.43 | -2.24 | 1.411 | (3.682)", "-0.95 | -1.49 | 0.609 | 2.449", "-0.47 | -0.73 | 0.145 | 1.388", "0.00 | 0.00 | 0.000 | 0.641", "0.25 | 0.39 | 0.040 | 0.360", "0.50 | 0.78 | 0.159 | 0.160", "0.75 | 1.17 | 0.354 | 0.040", "1.00 | 1.56 | 0.625 | 0.000", "1.47 | 2.30 | 1.332 | 0.139", "1.97 | 3.09 | 2.380 | 0.600", "2.49 | 3.89 | 3.748 | 1.401", "3.03 | 4.73 | 5.502 | 2.603"]}, "host_crystal": {"primitive_cell_Å": ["5.1136 0.0000 -0.0068", "0.0000 5.1816 0.0000", "-0.8647 0.0000 5.2237"], "supercell_matrix": [[-1, 2, -1], [1, 2, 1], [2, -1, -1]], "nearest_image_Å": 12.4, "means_over_directions_in_r²SCAN": {"optical_permittivity": 4.55, "static_permittivity": 17.6, "mean_longitudinal_optical_phonon_meV": 83}, "masses_of_one_band_and_valley_in_HSE06": {"electron": {"density_of_states": 1.6, "harmonic_mean": 1.3}, "hole": {"density_of_states": 3.1, "harmonic_mean": 2.7}}}, "run_times": ["HSE06 relaxation and search for lower electronic states in our DFT code, 3 runs (144 atoms): 28 to 40 s each on one H100.", "HSE06 in our DFT code: both charges' relaxations, the points of both curves, and the searches for lower electronic states (144 atoms): 248 s on one H100.", "HSE06 relaxation of the perfect supercell, and band edges in the primitive cell, in our DFT code (144 atoms): 19 s on one H200.", "HSE06 electron–phonon couplings with the band edges in our DFT code (144 atoms): 163 s on one H100.", "DD-r²SCAN in our DFT code: both charges' relaxations, the points of both curves, and the searches for lower electronic states (144 atoms): 327 s on one H100.", "DD-r²SCAN relaxation of the perfect supercell, and band edges in the primitive cell, in our DFT code (144 atoms): 17 s on one H200.", "HISS in our DFT code: both charges' relaxations, the points of both curves, and the searches for lower electronic states (144 atoms): 317 s on one H100.", "HISS relaxation of the perfect supercell, and band edges in the primitive cell, in our DFT code (144 atoms): 49 s on one H200.", "r²SCAN in our DFT code: both charges' relaxations, the points of both curves, and the searches for lower electronic states (144 atoms): 1,251 s on 32 vCPUs (AMD EPYC 9755).", "r²SCAN relaxation of the perfect supercell, and band edges in the primitive cell, in our DFT code (144 atoms): 20 s on 32 vCPUs (AMD EPYC)."]}